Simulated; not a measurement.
{"formula": "Sr6Bi3As", "space_group": "P2_1/c", "property": "electric field gradients and quadrupole couplings", "method": {"name": "r²SCAN+rVV10", "program": "dft", "known_error": "In our tests on 74 crystals, 83 quadrupole couplings of various elements lay typically 10% from the measured ones, and within 25% four times in five, though small ones can be far off."}, "notes": ["The gradients are for atoms at rest. Vzz is the tensor's principal value of largest size. A coupling is the size of eQVzz/h, for the isotope's tabulated quadrupole moment Q (Stone, IAEA, INDC(NDS)-0833, 2021, and for Bi arXiv:2503.19488). A site's number counts its element's sites in the structure's order. The gradients are calculated with harder PAW data than usual, which can change the gradients at elements other than Bi by about a tenth.", "Spin–orbit coupling is left out, which can move the gradients at and beside Bi. In our tests it moved some heavy elements' by next to nothing, and Bi's in Bi₂Se₃ by over half.", "The remaining notes are on the crystal's structure and ground state.", "The ground state's two gaps alone don't show whether spin–orbit coupling has inverted the bands.", "Without spin–orbit coupling, the gap in r²SCAN+rVV10 of a compound of Pb, Bi or Po can be far wider than the real one, as it is in PbTe and Bi₂Te₃.", "With spin–orbit coupling a gap in r²SCAN+rVV10 is usually too narrow, unless the bands are inverted, so it needn't be nearer the real one than the gap without."], "caution": "Some of these results are doubtful; see the notes after them.", "values": {"sites": {"Sr1": {"Vzz_1e21_V_per_m2": -7.85, "asymmetry": 0.49, "isotope": "87Sr", "quadrupole_coupling_size_MHz": 57.9, "highest_NQR_line_MHz": 9.46}, "Sr2": {"Vzz_1e21_V_per_m2": -7.91, "asymmetry": 0.48, "isotope": "87Sr", "quadrupole_coupling_size_MHz": 58.3, "highest_NQR_line_MHz": 9.54}, "Sr3": {"Vzz_1e21_V_per_m2": 7.55, "asymmetry": 0.41, "isotope": "87Sr", "quadrupole_coupling_size_MHz": 55.7, "highest_NQR_line_MHz": 9.16}, "Bi1": {"Vzz_1e21_V_per_m2": 20.0, "asymmetry": 0.68, "Vzz_axis": "at 65° to its shortest bond (to Sr)", "isotope": "209Bi", "quadrupole_coupling_size_MHz": 204, "highest_NQR_line_MHz": 32.6}, "Bi2": {"Vzz_1e21_V_per_m2": -14.0, "asymmetry": 0.56, "Vzz_axis": "at 16° to its shortest bond (to Sr)", "isotope": "209Bi", "quadrupole_coupling_size_MHz": 143, "highest_NQR_line_MHz": 23.3}, "As": {"Vzz_1e21_V_per_m2": 4.26, "asymmetry": 0.83, "isotope": "75As", "quadrupole_coupling_size_MHz": 32.0, "highest_NQR_line_MHz": 17.8}}}, "structure": {"cell": {"a": 8.104, "b": 8.693, "c": 14.028, "beta": 124.89}, "sites": [["Sr", "4e", 0.1288, 0.1803, 0.4355], ["Sr", "4e", 0.2525, 0.6983, 0.4281], ["Sr", "4e", 0.4008, 0.0692, 0.2587], ["Bi", "2a", 0, 0, 0], ["Bi", "4e", 0.2222, 0.0788, 0.7477], ["As", "2d", 0.5, 0, 0.5]], "relaxed_in": "r²SCAN+rVV10", "starting_structure": "a calculated one from the Alexandria database"}, "ground_state": {"method": "r²SCAN+rVV10", "program": "dft", "energy_above_hull_meV_per_atom": 54, "magnetic_order": "none"}, "notes_on_the_results": {"notes": ["By Löwdin's projections, Bi1's p orbital along the axis of Vzz holds 1.34 electrons, and the two across it 1.37 each on average; Bi2's p orbital along the axis of Vzz holds 1.36 electrons, and the two across it 1.34 each on average. These counts move charge from anions to cations, so they compare only between sites with like neighbours, and to about 0.03 electron. In our tests an imbalance of under 0.2 electron followed the gradient poorly.", "Where the asymmetry is near 1, Vzz's sign and axis say little."]}, "run_times": {"this_property": ["r²SCAN+rVV10 single point with electric field gradients (20 atoms, 60 k-points, 800 eV cutoff): 69 s on 16 vCPUs (AMD EPYC).", "r²SCAN+rVV10 single point (20 atoms, 60 k-points): 24 s on 16 vCPUs (AMD EPYC).", "Together these used 25 vCPU-minutes."]}}